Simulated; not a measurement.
{"formula": "LiCoO2", "space_group": "R-3m", "property": "the elastic constants, and the bulk, shear and Young's moduli", "method": {"name": "small strains, starting from the crystal as relaxed in r²SCAN+U (U = 2.3 eV on Co)", "program": "our DFT code", "run_in": "r²SCAN+U", "as_run": ["Our DFT code strained the relaxed crystal, in r²SCAN+U."], "by_quantity": ["bulk modulus: r²SCAN+U, Hill's mean"], "in_general": "The cell is strained slightly along each independent direction, its atoms are relaxed, and the elastic constants are read from the stresses, in the ground state's own method and magnetic order. The moduli are Hill's means for a dense polycrystal at 0 K. They say how a perfect crystal gives at first, and nothing of when it yields or breaks. Our DFT code, VASP or ABINIT gives the forces and stresses, and our own scripts fit the constants to them. Outside our DFT code they also relax the atoms, and they correct VASP's stress for its cutoff."}, "notes": ["Our DFT code strained the relaxed crystal, in r²SCAN+U."], "values": {"bulk_modulus_in_GPa": 164, "shear_modulus_in_GPa": 105, "Young's_modulus_in_GPa": 260}, "structure": {"cell": {"a": 2.807, "c": 14.002}, "sites": [["Li", "3a", 0, 0, 0], ["Co", "3b", 0, 0, 0.5], ["O", "6c", 0, 0, 0.2398]], "relaxed_in": "r²SCAN+U (U = 2.3 eV on Co)", "starting_structure": "a measured one from the Crystallography Open Database"}, "notes_on_the_results": {"notes": ["Elastic constants in GPa (atoms relaxed under strains of about 1%, x along a and y in the plane of a and b): C₁₁ = 406, C₁₂ = 105, C₁₃ = 65.4, C₃₃ = 246, C₄₄ = 68.7, C₁₄ = −4.0.", "A polycrystal, by Hill's mean: bulk modulus 164 GPa, shear modulus 105 GPa, Young's modulus 260 GPa, Poisson's ratio 0.24."]}, "run_times": {"this_calculation": ["Our DFT code, r²SCAN+U relaxation in a fixed cell for the elastic constants, 4 runs (4 atoms, 500 k-points): from 13 s (3 steps) to 22 s (4 steps) on 4 vCPUs (Intel Xeon 6975P-C), summing to 63 s."]}}